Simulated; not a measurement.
{"formula": "W8Ru", "space_group": "I4/mmm", "property": "optical response and colour of a metal", "method": {"name": "r²SCAN", "program": "dft", "known_error": "In our tests on 21 metals, its reflectance near 633 nm missed the measured one by 4 percentage points in the median, but by 19 to 28 in copper, TiN and AuAl₂, and in an earlier test by 38 in VN."}, "notes": ["The spectrum is that of independent particles, without local fields or spin–orbit coupling. The free electrons' damping isn't calculated, but taken as 0.1 eV. The transitions between bands are smeared by 0.1 eV, and their lifetimes, which would smooth peaks and dips, are left out.", "A reflectance is a flat surface's at normal incidence, and the colour is that of its mirror reflection in daylight. They and ε are means over polarisations. The film is free-standing and has that mean ε, and the sunlight is AM1.5G. The sphere is far smaller than the wavelength, and a value for a range is a mean over photon energy. The dip is the lowest clear local minimum from 390 to 750 nm, and its place is only rough.", "The lowest plasmon is taken as the first energy at which ε₁ rises through zero with an ε₂ under 2, or under 5 if that zero is sharp. The strongest peak of energy loss can lie far higher. Over 8 eV ε₁ often grazes zero, so the plasmon can be many eV wide, and another zero could have counted. Its energy hasn't been tested against measurement."], "structure": {"cell": {"a": 9.463, "c": 3.157}, "sites": [["W", "8h", 0.3319, 0.3319, 0], ["W", "8i", 0.3315, 0, 0], ["Ru", "2a", 0, 0, 0]], "relaxed_in": "r²SCAN", "starting_structure": "a calculated one from the Alexandria database"}, "values": {"unscreened_plasma_energy_of_free_electrons_eV": 5.71, "least_unscreened_plasma_energy_over_polarisations_eV": 5.45, "polarisation_of_plasmon_and_onset": "along c", "lowest_plasmon_eV": 10.48, "interband_onset_eV": null, "reflectance_percent": {"450 nm": 56, "550 nm": 53, "633 nm": 54, "650 nm": 55}, "permittivity_at_633_nm": {"ε1": 1.2, "ε2": 21}, "dip_in_reflectance": {"wavelength_nm": 580, "reflectance_percent": 52}, "interband_ε2": {"0.5 eV": 144, "0.75 eV": 70, "1 eV": 42, "1.25 eV": 27, "1.5 eV": 21, "2 eV": 21, "3 eV": 21, "5 eV": 17}, "colour_CIELAB": {"L*": 78, "a*": 1, "b*": -2, "C*": 3}, "sunlight_absorbed_by_an_opaque_piece_percent": 35, "daylight_through_a_10_nm_film_percent": 19, "width_of_hyperbolic_range_eV": 0.0, "absorption_of_a_small_sphere_in_water_um2_per_um3": {"400 to 700 nm": 11, "700 to 1350 nm": 4.6}, "mean_interband_ε2_from_800_to_2500_nm": 53}, "ground_state": {"method": "r²SCAN", "program": "dft", "energy_above_hull_meV_per_atom": 102, "magnetic_order": "none"}, "notes_on_the_results": {"notes": ["The free electrons' plasma energy is 5.71 eV (5.4 across c and 6.2 along c). The plasmon is given for light polarised along c, where the crystal conducts best. That polarisation's ε₁ first rises through zero at 2.01 eV, but with an ε₂ of 21 that is too damped to count as a plasmon. The lowest zero that is sharp, or has little loss, is the plasmon at 10.48 eV.", "Up to 8 eV, the mean ε₂ of the transitions between bands has local peaks of 25 at 2.6 eV and 22 at 5.6 eV. For light polarised along c, the ε₂ of the transitions between bands is already over 1 at 0.3 eV, the lowest energy that is looked at, so no onset is given. A clear window, in which it stays under 1 just above the plasmon, is looked for only where the plasmon lies under 5 eV.", "At 633 nm, by axis, ε is 2.3 + 21i across c and −0.96 + 21i along c. Depending on the polarisation, it reflects 53% across c and 56% along c, a contrast of 2 points by the unrounded values.", "The absorption of a small sphere of it in water has no strong, clear peak between 0.5 and 5 eV, but rises to 29 μm² per μm³ by 5 eV. The sphere's plasmon needs ε₁ near −3.5 and a small ε₂.", "From 3.93 eV to 4.42 eV, ε₁ is negative for one polarisation and positive for another, and that is the widest of several such stretches. But to count as hyperbolic it has to be larger in size than ε₂ in both, and no such range is 0.05 eV wide. Within that stretch it comes nearest at 4.27 eV, where ε is 0.83 + 18i across c and −0.82 + 18i along c."]}, "run_times": {"this_property": ["r²SCAN single point with independent-particle optics (9 atoms, 648 k-points, 158 bands, k·p interpolation between the k-points): 3.3 min on 4 vCPUs (Intel Xeon)."]}}